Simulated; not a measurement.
{"formula": "SeF", "space_group": "P1", "property": "orbital make-up of the electronic states", "method": {"name": "r²SCAN+rVV10, with Löwdin's projections of the states", "program": "our DFT code", "known_error": "In our tests on 61 crystals, our DFT code and VASP agreed within 0.05 eV on a centre and 1 point on a share nine times in ten, but another choice of orbitals often changes a share by 10 to 60% of itself, and typically moves a centre by 0.1 eV, or by 0.3 for an early metal's d and 0.7 for a metal's p."}, "notes": ["Our DFT code projects the states on free atoms' orbitals, made orthogonal by Löwdin's method, and our own script averages over energy, so counts and shares are approximate.", "A shell's centre is the mean energy of the middle 80% of its filled states, over all its element's atoms, and its marks are the means around their 10% and 90% points. Its count includes its share of the bonds, so a formally empty shell has one too.", "What a shell has below the lowest energy that is counted, as in the 2s bands of N, O and F, is left out, so its count can be short.", "Energies are from the valence-band top, and states are counted down to −12 eV. A shell may have gaps between its marks, so its centre is a mean and needn't be a level. Weight in a distant band can pull a mark far out, and the centre too.", "The shares of the highest filled and the lowest empty state are means over any states that are degenerate with them. Those within 0.3 eV can differ, since a flatter band nearby can outweigh that state.", "The rest of the states lies in shells that aren't named, such as most elements' outer s, or in no orbital, as between the atoms.", "These states are calculated without spin–orbit coupling, which would split Se 4p.", "The remaining notes are on the crystal's structure and ground state.", "The gap of a halide in r²SCAN+rVV10 is typically 25 to 35% too narrow, by our tests."], "caution": "The crystal's structure or ground state is in some doubt; see the notes after the results.", "values": {"filled_shells": {"Se 4p": {"electrons_per_atom": 3.3, "centre_eV": -3.12, "lower_mark_eV": -7.6, "upper_mark_eV": -0.5}, "F 2p": {"electrons_per_atom": 5.3, "centre_eV": -5.6, "lower_mark_eV": -8.6, "upper_mark_eV": -3.8}}, "shares_within_0.3_eV_of_the_valence_band_top_percent": {"Se 4p": 96, "F 2p": 1, "the rest": 3}, "shares_within_0.3_eV_of_the_conduction_band_bottom_percent": {"Se 4p": 84, "F 2p": 2, "the rest": 14}, "shares_of_the_highest_filled_state_percent": {"Se 4p": 97, "F 2p": 1, "the rest": 3}, "shares_of_the_lowest_empty_state_percent": {"Se 4p": 84, "F 2p": 2, "the rest": 14}}, "structure": {"cell": {"a": 4.829, "b": 4.787, "c": 7.828, "alpha": 83.24, "beta": 105.32, "gamma": 105.54}, "sites": [["Se", "1a", 0, 0, 0], ["Se", "1a", 0.0265, 0.775, 0.4117], ["Se", "1a", 0.4498, 0.3636, 0.0474], ["Se", "1a", 0.6541, 0.2483, 0.8352], ["F", "1a", 0.1602, 0.5999, 0.6083], ["F", "1a", 0.2546, 0.6158, 0.3177], ["F", "1a", 0.3149, 0.0753, 0.4343], ["F", "1a", 0.8713, 0.9621, 0.5348]], "relaxed_in": "r²SCAN+rVV10", "starting_structure": "a calculated one from the Alexandria database"}, "ground_state": {"method": "r²SCAN+rVV10", "program": "our DFT code", "energy_above_hull_meV_per_atom": 50, "magnetic_order": "none"}, "notes_on_the_results": {"notes": ["The remaining notes are on the crystal's structure and ground state.", "The crystal's relaxation moved far from the starting structure.", "Another structure of this formula, one from Alexandria in space group P1 too but with its atoms arranged differently, lies 17 meV per atom below the crystal."]}, "run_times": {"this_property": ["Our DFT code, r²SCAN+rVV10 single point with density of states (8 atoms, 144 k-points, 1,152-point k-mesh for the density of states): 73 s on 16 vCPUs (Intel Xeon)."]}}